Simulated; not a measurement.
{"formula": "SrZn2Ga6", "space_group": "P4/mmm", "property": "Bader charges", "method": {"name": "r²SCAN, with Bader's analysis of the density", "program": "our DFT code", "known_error": "In our tests on over 100 crystals, our DFT code's and VASP's mean charges of an element differed by 0.01 e in the median, and by about 0.3 e at most, in perchlorates, where our DFT code's match a calculation with all the electrons."}, "notes": ["Sites are numbered by element in the order of the structure's list, and are given only where an element's atoms differ by 0.05 e or more.", "A Bader charge is not an oxidation state: in a salt it's usually smaller, and in an alloy it also counts how the atoms share the space.", "Our own script averages the atoms' charges, and gives any maximum of the density on a bond between two like atoms of a non-metal or metalloid to those atoms.", "Electrons between the atoms, as in an electride, count as an atom's unless the density has a maximum there."], "structure": {"cell": {"a": 4.798, "c": 7.627}, "sites": [["Sr", "1a", 0, 0, 0], ["Zn", "2h", 0.5, 0.5, 0.1585], ["Ga", "1b", 0, 0, 0.5], ["Ga", "1d", 0.5, 0.5, 0.5], ["Ga", "4i", 0, 0.5, 0.317]], "relaxed_in": "r²SCAN", "starting_structure": "a calculated one from the Alexandria database"}, "values": {"mean_charges_e": {"Sr": 1.4, "Zn": -0.16, "Ga": -0.18}, "charges_of_unlike_sites_e": {"Ga1": -0.18, "Ga2": 0.0, "Ga3": -0.23}, "mean_basin_volumes_Å3": {"Sr": 20.3, "Zn": 19.3, "Ga": 19.5}}, "ground_state": {"method": "r²SCAN", "program": "our DFT code", "energy_above_hull_meV_per_atom": 125, "magnetic_order": "none"}, "run_times": {"this_property": ["Our DFT code, r²SCAN single point with Bader charges (9 atoms, 512 k-points): 25 s on 4 vCPUs (AMD EPYC)."]}}